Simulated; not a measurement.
{"step": "CH3OH* → CH3* + OH*", "covered_by": "(MeCp)*, 3 in the cell, or 1.9 a nm²", "abbreviations": {"MeCp": "methylcyclopentadienyl, C6H7"}, "face": "Ru(0001)", "about": "Part of a network of reactions for the thermal atomic layer deposition of Ru on itself. The slab was cut from the crystal at rev-vdW-DF2's lattice (a = 2.711, c = 4.276 Å), and is 6.4 Å thick, with its lowest 50% of atoms held. In rev-vdW-DF2's tests of this slab with Cl, CO and an adatom, a finer k-mesh than the energies' moved an energy of adsorption by up to 0.01 eV (0.5%), a wider cell (where the site was the same) by 0.01 eV (0.6%), and more held layers by 0.07 eV (3.3%), where the percentages are of those energies' mean size.", "method": "Plane-wave PAW DFT in our DFT code. rev-vdW-DF2 made the structures and vibrations, from starts that learned potentials proposed, and r²SCAN+rVV10, optB88-vdW and RPBE are single points on those structures. optB88-vdW is close kin to rev-vdW-DF2, so their agreement shows little. RPBE has no dispersion, so it binds large fragments too weakly, to the slab and to each other. A star marks what is adsorbed. Energies are electronic, with no zero-point energy unless they say so. PET-MAD ran with D3 dispersion. The slab is Ru100, with its lowest 50 atoms held, in a cell of 1.59 nm² by 25 Å, with a dipole correction. Its k-mesh is 2×2 shifted for structures and 3×3 shifted for energies, which are extrapolated from a Gaussian smearing of 0.2 eV. Each energy had a search for lower electronic states. rev-vdW-DF2's also tested for a magnet, and the other methods have spin only where it found one. In a bond or a structure the slab's atoms are marked (s) and the layer's (l), and z is from the slab's highest atom under the layer alone. Atoms count as bonded within 1.22 times the sum of their covalent radii plus 0.1 Å, and hollows of different stacking aren't told apart. Wavenumbers are with the slab held still, so by the reduced mass the stretch of a bond to one of its atoms is too low, by up to about half where that atom is much the lighter. The layer is held still too, so the stretch of a heavy atom's bond to one of its light atoms can be several times too low. The layer's copies are spectators, and whatever the equation names is added to them. Every structure has that same count, which stay whole on the slab but are arranged anew, and its energy is taken against the layer alone, as its own search arranged it, which needn't be the lowest way. What is added can squeeze the spectators into the rest of a small cell, which can cost more than on a wide face at this coverage. Only a metal atom that is added, bare or in a complex, may bond to spectators, and not if one of its ligands is their like. Any other bond to one counts as another species, and so as another step. Whether such a layer would form, or last at a process's temperature, isn't tested here. Each reactant and product is at its lowest found, in a cell of its own with the whole layer.", "the_layer_alone_in_rev-vdW-DF2": {"copies_by_their_bonds": {"C to 1 Ru (×5)": 2, "C to 1 Ru (×4); C to 2 Ru": 1}}, "search": "The learned potential PET-MAD began 18 scans and 40 guesses with the bonds half made, tried tops in 112 further arrangements of the spectators, and refined the lowest. DFT tried 2 of its lowest paths, and a lower one may exist. Moves between sites, of the spectators too, are taken to be faster than the step.", "known_errors": ["Against 15 barriers of small molecules on Ru, Rh, Ir and NiAl, derived from measurements (three are those of functionals that match molecular beams, one of them RPBE), the mean absolute error was 0.41 eV (46% of the mean size) in rev-vdW-DF2, 0.50 (55%) in r²SCAN+rVV10, 0.35 (39%) in optB88-vdW and 0.16 (18%) in RPBE. On average rev-vdW-DF2 put the 7 from the gas 0.56 eV (77%) too low, the 5 splittings on the surface 0.29 eV (31%) too low and the 3 recombinations 0.28 eV (22%) too high. In rev-vdW-DF2, 29 differences between them of over 0.2 eV (0.87 on average) were 58% off, and 86% had the right sign. So rev-vdW-DF2 missed our pass mark (0.2 eV and 25%, with differences under 50% off and 85% right in sign). RPBE met it. Trends between faces are barely tested. No measured case had a halogen, a precursor or a large ligand, or was on Mo or a silicide.", "That check is of clean faces. Among spectators only two values were checked, water's binding among O on Ru and CO's barrier to burning among O on Rh (with 0.44 of a layer, against the measured 0.5), and the mean absolute error was 0.18 eV (20% of the mean size) in rev-vdW-DF2, 0.33 (37%) in r²SCAN+rVV10, 0.18 (21%) in optB88-vdW and 0.27 (30%) in RPBE. These are too few for a pass.", "A lower arrangement may exist. A fragment that is no step's reactant has seldom had such a start.", "Of 161 random states and tops on covered faces, a search twice as long from another seed found one lower by over 0.1 eV for 29 (18%), by 1.12 eV at most, and only a higher one for 25. It found one for 1 of the 2 that had none.", "In 14 random cases with no spin in the narrower cells, VASP's r²SCAN+rVV10 gave the saddles' heights over their two ends within 0.008 eV of this program's on average (1.0% of their mean size), and 0.04 eV at worst."], "outcome": "The top is a saddle that was converged on DFT's forces, with a negative curvature along its mode. DFT relaxations from its two sides gave the structures before and after it. Those could stop at 0.05 eV/Å, so either may be a shelf and no true minimum.", "top_above_the_reactants_eV": {"covered": {"rev-vdW-DF2": 1.43, "r²SCAN+rVV10": 1.42, "optB88-vdW": 1.41, "RPBE": 1.59, "range": "0.18 eV, 12% of their mean size (0.02 eV without RPBE)"}, "clean": {"rev-vdW-DF2": 1.68, "r²SCAN+rVV10": 1.83, "optB88-vdW": 1.67, "RPBE": 1.82}}, "top_above_the_free_molecule_eV": {"covered": {"rev-vdW-DF2": 0.85, "r²SCAN+rVV10": 0.71, "optB88-vdW": 0.77, "RPBE": 1.66, "range": "0.95 eV, 95% of their mean size (0.14 eV without RPBE)", "signs": "agree"}, "clean": {"rev-vdW-DF2": 0.92, "r²SCAN+rVV10": 0.91, "optB88-vdW": 0.88, "RPBE": 1.7}}, "top_above_the_products_eV": {"covered": {"rev-vdW-DF2": 2.4, "r²SCAN+rVV10": 2.54, "optB88-vdW": 2.28, "RPBE": 2.15, "range": "0.39 eV, 17% of their mean size (0.26 eV without RPBE)"}, "clean": {"rev-vdW-DF2": 2.64, "r²SCAN+rVV10": 2.95, "optB88-vdW": 2.5, "RPBE": 2.38}}, "reaction_energy_eV": {"covered": {"rev-vdW-DF2": -0.97, "r²SCAN+rVV10": -1.12, "optB88-vdW": -0.87, "RPBE": -0.56, "range": "0.56 eV, 64% of their mean size (0.25 eV without RPBE)", "signs": "agree"}, "clean": {"rev-vdW-DF2": -0.96, "r²SCAN+rVV10": -1.12, "optB88-vdW": -0.83, "RPBE": -0.56}}, "rise_of_the_top_from_the_clean_face_eV": {"rev-vdW-DF2": -0.07, "r²SCAN+rVV10": -0.2, "optB88-vdW": -0.11, "RPBE": -0.04, "range": "0.16 eV, 152% of their mean size (0.13 eV without RPBE)", "signs": "agree"}, "rates": {"about": "By transition-state theory, at kT/h over the highest in free energy of the top and the two sides, with no tunnelling, diffusion or count of equivalent paths. Where two fragments meet, a constant is per site, and is to be multiplied by both coverages. The adsorbate's atoms vibrate harmonically on a rigid slab, with imaginary modes and those under 50 cm⁻¹ raised to that, which understates the entropy of what is loosely bound. They leave out the layer's own vibrations and the entropy of its arrangements.", "°C": [200, 300, 400], "forward": {"rev-vdW-DF2_zero_point_change_to_the_top_eV": -0.17, "rev-vdW-DF2_prefactor_over_the_top_at_300_°C_per_s": "6.1e+12", "log10_rate_constant_per_s": {"rev-vdW-DF2": [-0.8, 1.7, 3.4], "r²SCAN+rVV10": [-0.7, 1.8, 3.5], "optB88-vdW": [-0.6, 1.8, 3.6], "RPBE": [-2.5, 0.3, 2.2], "range": [1.9, 1.5, 1.4], "range_without_RPBE": [0.2, 0.1, 0.2]}}, "backward": {"rev-vdW-DF2_zero_point_change_to_the_top_eV": -0.02, "rev-vdW-DF2_prefactor_over_the_top_at_300_°C_per_s": "5.6e+13", "log10_rate_constant_per_s": {"rev-vdW-DF2": [-11.7, -7.2, -4.0], "r²SCAN+rVV10": [-13.2, -8.4, -5.1], "optB88-vdW": [-10.5, -6.2, -3.2], "RPBE": [-9.1, -5.0, -2.2], "range": [4.1, 3.4, 2.9], "range_without_RPBE": [2.7, 2.2, 1.9]}}, "from_the_gas": {"about": "Of an ideal gas that is trapped at every collision, and then either leaves or takes this step, on 15 sites a nm². It assumes a free way to where the path begins, which may be a ready hole in the layer, so the real chance may be orders of magnitude lower.", "collisions_per_site_and_s_at_10_Pa": [14000.0, 13000.0, 12000.0], "log10_chance_per_collision_if_the_way_in_is_free": {"rev-vdW-DF2": [-11.2, -9.6, -8.5], "r²SCAN+rVV10": [-9.6, -8.4, -7.4], "optB88-vdW": [-10.3, -8.9, -7.9], "RPBE": [-19.8, -16.8, -14.6], "range": [10.2, 8.4, 7.2], "range_without_RPBE": [1.6, 1.2, 1.1]}}}, "in_rev-vdW-DF2": {"apart": {"CH3OH*": "O to 1 Ru", "CH3*": "C to 3 Ru", "OH*": "O to 2 Ru"}, "along_the_path": {"before": {"eV_against_the_top_on_the_structures_mesh": -1.48, "parting_C1–O5_Å": 1.44, "bonded": "O to 1 Ru"}, "top": {"eV_against_the_top_on_the_structures_mesh": 0.0, "parting_C1–O5_Å": 2.11, "bonded": "O to 2 Ru"}, "after": {"eV_against_the_top_on_the_structures_mesh": -2.31, "parting_C1–O5_Å": 3.33, "bonded": "C to 3 Ru; O to 2 Ru"}}, "at_the_top": {"bonds_to_the_slab_Å": {"O5–Ru(s)": [2.2, 2.21]}, "own_bonds_Å": {"C1–H2": 1.09, "C1–H3": 1.09, "C1–H4": 1.09, "O5–H6": 0.99}, "bader_charge_e": -0.4, "bader_charges_e": {"C1": -0.03, "H2": 0.03, "H3": 0.04, "H4": 0.04, "O5": -0.98, "H6": 0.5}, "work_function_eV": {"the_layer_alone": 3.84, "with_it": 3.68}, "moment_of_the_cell_μB": 0.31, "wavenumbers_cm-1": "451i 88 112 139 144 198 322 490 558 619 652 853 1337 1358 2963 3118 3186 3327", "to_the_nearest_spectators_Å": ["H2–H(l) 2.36", "H4–H(l) 2.49", "H6–H(l) 2.69"], "structure_Å": "C1 0.00 0.00 2.81; H2 -0.76 0.56 2.25; H3 -0.30 -0.95 3.24; H4 0.73 0.60 3.34; O5 1.51 -0.91 1.65; H6 2.26 -1.29 2.19; Ru(s) 0.90 -2.10 -0.11; Ru(s) 2.25 0.17 -0.12; H(l) -2.99 1.27 2.51; H(l) 2.70 1.87 2.48; H(l) 2.58 -3.94 2.55"}}, "notes": ["Some of the clean face's values are from a cell of another width."], "run_times": ["a search for a fragment's layers with the learned potential PET-MAD (217 atoms): 6,153 s on 16 vCPUs (AMD EPYC).", "anneals by molecular dynamics, and relaxations with a learned potential, and not DFT (139 atoms): 61 s on one shared H100.", "relaxations with a learned potential, and not DFT (139 atoms): 2 s on one shared H100.", "rev-vdW-DF2 relaxation of a slab in our DFT code, 4 runs (139 atoms): 289 to 749 s each on 16 vCPUs (AMD EPYC).", "rev-vdW-DF2 single point on a slab in our DFT code, with a search for lower electronic states, 3 runs (139 to 145 atoms): 61 to 2,808 s each on 16 vCPUs (AMD EPYC, Intel Xeon).", "a search for a fragment's poses with the learned potential PET-MAD (106 atoms): 218 s on 16 vCPUs (AMD EPYC).", "a search for a step's saddles with the learned potential PET-MAD, 2 runs (106 to 145 atoms): 3,706 to 7,180 s each on 16 vCPUs (Intel Xeon).", "a search for a fragment's poses among spectators with the learned potential PET-MAD (145 atoms): 611 s on 16 vCPUs (Intel Xeon).", "rev-vdW-DF2 search for a saddle and its ends in our DFT code, with the learned potential PET-MAD choosing the steps (145 atoms): 31,820 s on 16 vCPUs (Intel Xeon).", "r²SCAN+rVV10 single point on a slab in our DFT code, with a search for lower electronic states (139 atoms): 630 s on 16 vCPUs (AMD EPYC).", "optB88-vdW single point on a slab in our DFT code, with a search for lower electronic states (139 atoms): 117 s on 16 vCPUs (AMD EPYC).", "RPBE single point on a slab in our DFT code, with a search for lower electronic states (139 atoms): 131 s on 16 vCPUs (AMD EPYC).", "r²SCAN+rVV10 single point on a slab in our DFT code, with a search for lower electronic states (145 atoms): 770 s on 32 vCPUs (Intel Xeon).", "optB88-vdW single point on a slab in our DFT code, with a search for lower electronic states (145 atoms): 525 s on 32 vCPUs (Intel Xeon).", "RPBE single point on a slab in our DFT code, with a search for lower electronic states (145 atoms): 447 s on 32 vCPUs (Intel Xeon).", "rev-vdW-DF2 force constants of an adsorbate by finite differences in our DFT code (145 atoms): 1,792 s on 16 vCPUs (Intel Xeon)."]}